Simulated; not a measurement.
{"formula": "CsNaSiS3", "space_group": "P-1", "property": "electric field gradients and quadrupole couplings", "method": {"name": "r²SCAN+rVV10", "program": "dft", "known_error": "In our tests on 74 crystals, 83 quadrupole couplings of various elements lay typically 10% from the measured ones, and within 25% four times in five, though small ones can be far off."}, "notes": ["The gradients are for atoms at rest. Vzz is the tensor's principal value of largest size. A coupling is the size of eQVzz/h, for the isotope's tabulated quadrupole moment Q (Stone, IAEA, INDC(NDS)-0833, 2021). A site's number counts its element's sites in the structure's order.", "The remaining notes are on the crystal's structure and ground state.", "The gap in r²SCAN+rVV10 is typically 20 to 30% too narrow, by our tests."], "caution": "Some of these results are doubtful; see the notes after them.", "values": {"sites": {"Cs": {"Vzz_1e21_V_per_m2": 4.31, "asymmetry": 0.87, "isotope": "133Cs", "quadrupole_coupling_size_MHz": 0.357, "highest_NQR_line_MHz": 0.07}, "Na": {"Vzz_1e21_V_per_m2": 0.62, "asymmetry": 0.11, "Vzz_axis": "towards a neighbouring S", "isotope": "23Na", "quadrupole_coupling_size_MHz": 1.56, "highest_NQR_line_MHz": 0.78}, "Si": {"Vzz_1e21_V_per_m2": -3.64, "asymmetry": 0.83}, "S1": {"Vzz_1e21_V_per_m2": 11.5, "asymmetry": 0.2, "isotope": "33S", "quadrupole_coupling_size_MHz": 19.3, "highest_NQR_line_MHz": 9.69}, "S2": {"Vzz_1e21_V_per_m2": -12.1, "asymmetry": 0.52, "isotope": "33S", "quadrupole_coupling_size_MHz": 20.3, "highest_NQR_line_MHz": 10.6}, "S3": {"Vzz_1e21_V_per_m2": 11.5, "asymmetry": 0.07, "isotope": "33S", "quadrupole_coupling_size_MHz": 19.3, "highest_NQR_line_MHz": 9.67}}}, "structure": {"cell": {"a": 7.091, "b": 7.195, "c": 7.298, "alpha": 84.17, "beta": 77.81, "gamma": 64.22}, "sites": [["Cs", "2i", 0.2199, 0.4203, 0.1923], ["Na", "2i", 0.4379, 0.7878, 0.3903], ["Si", "2i", 0.1385, 0.9313, 0.8093], ["S", "2i", 0.2052, 0.1357, 0.6174], ["S", "2i", 0.2073, 0.9526, 0.0856], ["S", "2i", 0.2745, 0.6269, 0.7231]], "relaxed_in": "r²SCAN+rVV10", "starting_structure": "a calculated one from the Open Quantum Materials Database"}, "ground_state": {"method": "r²SCAN+rVV10", "program": "dft", "energy_above_hull_meV_per_atom": 13, "magnetic_order": "none"}, "notes_on_the_results": {"notes": ["Where the asymmetry is near 1, Vzz's sign and axis say little.", "The remaining notes are on the crystal's structure and ground state.", "The crystal's relaxation moved far from the starting structure."]}, "run_times": {"this_property": ["r²SCAN+rVV10 single point with electric field gradients (12 atoms, 140 k-points): 13 s on 16 vCPUs (Intel Xeon)."]}}